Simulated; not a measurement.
{"formula": "Ag3VO4", "space_group": "Pmn2_1", "property": "elastic stiffness", "method": {"name": "r²SCAN, from the stresses under strains of about 1% with the atoms relaxed, at 0 K", "program": "dft", "known_error": "In our tests of r²SCAN on semiconductors and insulators without moments, the bulk modulus was typically 6% from the measured one (167 crystals), and the shear modulus 4%, mostly too high (57)."}, "notes": ["The constants are the independent ones, in Voigt's notation, with x along a and y in the plane of a and b.", "The remaining notes are on the crystal's structure and ground state.", "r²SCAN puts Cu's and Ag's filled d levels too high, so such a compound's gap is typically 0.8 to 1.5 eV too narrow, and can close."], "caution": "Some of these results are doubtful; see the notes after them.", "values": {"bulk_modulus_GPa": null, "shear_modulus_GPa": null, "young_modulus_GPa": null, "poisson_ratio": null, "elastically_stable": false, "elastic_constants_GPa": {"C11": 87.2, "C12": 59.9, "C13": 57.9, "C22": 66.0, "C23": 51.5, "C33": 67.7, "C44": 3.6, "C55": -1.9, "C66": 1.7}, "density_g_per_cm3": 6.08}, "structure": {"cell": {"a": 6.898, "b": 6.221, "c": 5.585}, "sites": [["Ag", "2a", 0, 0.1926, 0], ["Ag", "4b", 0.2163, 0.3015, 0.4676], ["V", "2a", 0, 0.8007, 0.468], ["O", "2a", 0, 0.0497, 0.6025], ["O", "2a", 0, 0.8276, 0.1629], ["O", "4b", 0.2044, 0.6613, 0.56]], "relaxed_in": "r²SCAN", "starting_structure": "a calculated one from the Open Quantum Materials Database"}, "ground_state": {"method": "r²SCAN", "program": "dft", "energy_above_hull_meV_per_atom": 34, "magnetic_order": "none"}, "notes_on_the_results": {"notes": ["The crystal is mechanically unstable, and has no moduli: the strain ε₅ lowers its energy. That strain's stiffness is so near zero that a small error could reverse this.", "The constants are rough, as the different strains' results disagree by up to 5 GPa.", "The remaining notes are on the crystal's structure and ground state.", "The crystal lies 34 meV per atom above another structure of this formula, a measured one (COD 4001677) in space group C2/c."]}, "run_times": {"this_property": ["r²SCAN relaxation in a fixed cell for the elastic constants, 7 runs (16 atoms, 96 k-points): from 21 s (2 steps) to 58 s (6 steps) on 16 vCPUs, summing to 4.2 min."]}}